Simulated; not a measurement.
{"formula": "Cu3PO4", "space_group": "I-42m", "property": "lattice thermal conductivity", "of": {"temperature_K": 300}, "method": {"name": "harmonic phonons by finite displacements in r²SCAN", "program": "Our DFT code for the forces and phonopy 4.13 for the interpolation, with our own scripts for the force constants and sums", "known_error": "In our tests of r²SCAN, 11 of 136 crystals with a measured structure had an imaginary mode, and in 7 crystals whose lowest mode was at 20i to 73i cm⁻¹, VASP's lay within 9 cm⁻¹ of it."}, "notes": ["The electrons are smeared by 0.15 eV, which weakens any anomaly that comes from the Fermi surface.", "In a metal an imaginary mode can depend on the functional: in our test on a compound without moments, one of about 70i cm⁻¹ in r²SCAN was a real 75 in PBEsol.", "The k-points can move a metal's low modes far: in our tests a denser mesh raised one by half in one metal, and made a large imaginary one real in another.", "The remaining notes are on the crystal's structure and ground state.", "r²SCAN binds monovalent Cu in oxides too weakly against divalent Cu and the metal, by about 0.1 eV for each Cu atom in our test against measurement. So it makes Cu₂O unstable against CuO and Cu, though the real one is stable.", "r²SCAN puts Cu's and Ag's filled d levels too high, so such a compound's gap is typically 0.8 to 1.5 eV too narrow, and can close."], "caution": "Some of these results are doubtful; see the notes after them.", "values": {"conductivity_W_per_m_K": null}, "structure": {"cell": {"a": 4.467, "c": 8.938}, "sites": [["Cu", "2a", 0, 0, 0], ["Cu", "4d", 0, 0.5, 0.25], ["P", "2b", 0, 0, 0.5], ["O", "8i", 0.3002, 0.3002, 0.1001]], "relaxed_in": "r²SCAN", "starting_structure": "a guess, made by putting other elements into a known structure and scaling its cell"}, "ground_state": {"method": "r²SCAN", "program": "our DFT code", "energy_above_hull_meV_per_atom": 169, "magnetic_order": "none"}, "notes_on_the_results": {"notes": ["No conductivity was calculated, since the Boltzmann equation needs every phonon to be real.", "The imaginary modes weren't calculated again with more k-points, although too few can make one where the bands are steep.", "There are imaginary modes at 4 of the 4 wavevectors that were calculated. The lowest calculated mode is 113i cm⁻¹ at Γ. It has 81% of its kinetic energy on Cu and 11% on O, and moves the atoms mostly along c. Cu moves furthest. So the crystal, as calculated, would distort at 0 K, unless zero-point motion prevents it. Heat can make such a structure stable, which harmonic phonons can't show.", "The remaining notes are on the crystal's structure and ground state.", "The crystal's relaxation moved far from the starting structure."]}, "run_times": {"this_property": ["Our DFT code, r²SCAN single point (8 atoms, 1,024 k-points): 23 s on 4 vCPUs (AMD EPYC).", "Our DFT code, r²SCAN single point, 34 runs: from 14 s (8 atoms, 1,024 k-points) to 45 s (16 atoms, 512 k-points) on 16 vCPUs (AMD EPYC), summing to 17 min.", "phonopy, phonon spectrum and thermal properties from given force constants (8 atoms): 3 s on 4 vCPUs (AMD EPYC).", "phonopy, phonon density of states from given force constants (8 atoms): 3 s on 4 vCPUs (AMD EPYC).", "Together these used 4.6 vCPU-hours."]}}